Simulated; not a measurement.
{"formula": "U2Np3O10", "space_group": "P-1", "property": "refractive index and optical absorption", "method": {"name": "r²SCAN+U by independent particles, moved to HSE06's gap, without excitons, local fields, phonons or spin–orbit coupling", "program": "dft", "known_error": "We have no test on magnets, and in our tests on 54 other crystals with direct gaps over 1.2 eV, it missed the refractive index measured below the gap by 3% on average."}, "notes": ["Spin–orbit coupling, which is left out, splits a partly filled f shell, and may change the gap and this spectrum markedly.", "The onsets share the error of HSE06's gap. In our tests on four magnetic dioxides of actinides, HSE06 missed the measured gap by 0.3 eV on average.", "Coordinates of k are in the reciprocal axes of the conventional cell.", "The remaining notes are on the crystal's structure and ground state.", "A partly filled 5f shell has several states in r²SCAN, and a calculation can end in one that is up to 0.1 eV per atom above the lowest, with another gap and another ranking of the magnetic orders. An order of the 5f electrons can distort a crystal far more here than it really does: in our tests it strained a cubic one by 3.5%.", "The ground state's moments on uranium and neptunium are the spins alone, without the orbital moments that spin–orbit coupling brings. The real moments on uranium and neptunium, and their order, may be quite different, or they may vanish.", "An order of f orbitals can distort a crystal far more here than it really does.", "r²SCAN puts the filled 5f levels of neptunium too high and the empty ones too low, so the real gap may be much wider than r²SCAN's, as it was by 1.5 to 2 eV in our tests of three dioxides.", "r²SCAN+U can choose the wrong magnetic order, or give one to a crystal that really has none."], "caution": "The crystal's structure or ground state is in some doubt; see the notes after the results.", "structure": {"cell": {"a": 5.444, "b": 6.651, "c": 6.687, "alpha": 80.55, "beta": 66.07, "gamma": 66.17}, "sites": [["U", "2i", 0.4017, 0.3986, 0.8003], ["Np", "1a", 0, 0, 0], ["Np", "2i", 0.2011, 0.2003, 0.3996], ["O", "2i", 0.0703, 0.3051, 0.1018], ["O", "2i", 0.1452, 0.911, 0.2971], ["O", "2i", 0.2497, 0.5078, 0.4906], ["O", "2i", 0.3484, 0.1043, 0.6987], ["O", "2i", 0.4255, 0.7016, 0.9019]], "relaxed_in": "r²SCAN+U (U = 1 eV on uranium)", "starting_structure": "a guess, made by putting other elements into another crystal's structure, and relaxing or resizing it with learned potentials"}, "values": {"refractive_index_at_long_wavelengths": 2.4, "electronic_permittivity": 5.77, "refractive_index_at_589_nm": 2.99, "refractive_index_at_589_nm_by_polarisation": {"at 55° from c": 2.6, "at 13° from b": 2.88, "at 44° from c": 3.44}, "birefringence_at_long_wavelengths": 0.173, "birefringence_at_589_nm": 0.846, "abbe_number": null, "onset_of_direct_absorption_at_1_per_μm_eV": 2.0, "onset_above_band_gap_eV": 0.17, "onset_of_direct_absorption_at_10_per_μm_eV": 2.19, "direct_absorption_at_589_nm_per_μm": 6.4, "efficiency_of_an_ideal_solar_cell_0.5_μm_thick_by_direct_absorption_percent": 20.7}, "ground_state": {"method": "r²SCAN+U", "program": "dft", "energy_above_hull_meV_per_atom": 0, "magnetic_order": "ferromagnetic", "kind_of_order_is_decided_in_this_method": false}, "notes_on_the_results": {"notes": ["Every transition is moved up by 1.34 eV, which makes the least direct gap 1.97 eV, as in HSE06. The band gap in HSE06 is 1.83 eV, and without phonons nothing is absorbed between the two.", "The transition across r²SCAN+U's least direct gap, at the zone-boundary point k = (0, 0, 0.5), is forbidden or nearly so: its Kane energy 2|p|²/m is under 0.01 eV. No transition at that point up to 3.0 eV higher has a mean Kane energy of 1 eV.", "The polarisations' onsets lie close together: their spread, from where one reaches 1 per μm to where all do, is 0.06 eV.", "Up to 9 eV, the mean ε₂, smoothed by 0.1 eV, has peaks of 4.1 at 2.8 eV and 4.5 at 7.0 eV.", "Light of 589 nm lies above the direct gap, so the index there is the real part of a complex one, which we haven't tested and which can change fast with the wavelength. The mean index doesn't rise from 656 nm to 486, where it is 2.73 and 2.60, so it has no Abbe number.", "Sunlight (AM1.5G) offers 18.9 mA/cm² above the band gap of 1.83 eV, of which a film 500 nm thick on a mirror, with no reflection at its front, absorbs 14.8 by direct transitions. With only the radiative loss of a perfect absorber with that gap, a film's efficiency would be 20.7%. That is as uncertain as the absorption near the edge.", "The shift exceeds the gap that it corrects, so the strength of the absorption near the edge is uncertain. Where that absorption is strong, the index is uncertain too, even at long wavelengths. In a magnet one shift for all transitions is crude, and those within an ion's own shell, which colour many such crystals, are missing. With uranium and Np, spin–orbit coupling could lower the edge by anything from almost nothing to about 1.2 eV, and no value from this spectrum is corrected for that. If p, d or f levels of uranium and Np form a band edge, spin–orbit coupling mixes them, which can brighten a weak or forbidden transition, though not one that parity forbids. r²SCAN+U misplaces the f levels of uranium and Np, so the transitions from or to them are unreliable.", "The remaining notes are on the crystal's structure and ground state.", "The crystal's relaxation began in space group C2/m with 15 atoms in the primitive cell, and didn't keep that symmetry.", "The magnetic order is undecided, since an order that lay near or below parallel spins in rougher runs has no final run on this structure."]}, "run_times": {"this_property": ["HSE06 single point with band energies (15 atoms, 36 k-points, bands at 6 k-points, spin-polarised): 26 min on 16 vCPUs (Intel Xeon).", "PBEsol+U single point, 2 runs (15 atoms, 3×3×3 k-mesh, spin-polarised): 33 s to 8.3 min each on 4 vCPUs (Intel Xeon).", "PBEsol+U search for the lowest filling of the orbitals (15 atoms, 3×3×3 k-mesh, spin-polarised, light settings): 7.5 min on 4 vCPUs (Intel Xeon).", "HSE06 single point with band energies, with its SCF unconverged, 2 runs (15 atoms, 36 k-points, bands at 6 k-points, spin-polarised): 2.2 to 5.0 min each on 16 vCPUs (Intel Xeon).", "r²SCAN+U single point with independent-particle optics, 2 runs (15 atoms, 210 k-points, spin-polarised): 4.5 min (1 k-point for the optics, 80 empty bands) and 45 min (105 empty bands, k·p interpolation between the k-points) on 16 vCPUs (Intel Xeon).", "Together these used 23 vCPU-hours."]}}